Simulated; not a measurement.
{"formula": "CuPdCl4", "space_group": "P-1", "property": "band gap", "method": {"name": "HSE06, without phonons or spin–orbit coupling", "program": "dft", "known_error": "In our tests on 44 magnetic insulators of 3d metals, HSE06 missed the measured gap, mostly an edge of absorption, by 0.7 eV on average, and was usually too wide."}, "notes": ["Whether the gap is direct is judged in the zone of the magnetic cell, which is twice as large as the crystal's primitive cell and folds its bands.", "The remaining notes are on the crystal's structure and ground state.", "r²SCAN binds monovalent Cu in halides too weakly against divalent Cu and the metal, by 0.3 to 0.5 eV for each Cu atom in our tests against measurement. So it makes the real CuCl, CuBr and CuI unstable, and halides with less Cu too stable.", "r²SCAN+rVV10 can choose the wrong magnetic order, or give one to a crystal that really has none."], "structure": {"cell": {"a": 3.732, "b": 5.77, "c": 6.525, "alpha": 98.75, "beta": 105.71, "gamma": 95.38}, "sites": [["Cu", "1a", 0, 0, 0], ["Pd", "1b", 0, 0, 0.5], ["Cl", "2i", 0.1606, 0.2767, 0.3083], ["Cl", "2i", 0.3336, 0.2243, 0.8333]], "relaxed_in": "r²SCAN+rVV10", "starting_structure": "a calculated one from the Alexandria database"}, "values": {"band_gap_eV": 2.49, "gap_type": "direct", "least_direct_gap_eV": 2.49, "sizes_of_the_largest_moments_within_atomic_spheres_μB": {"Cu": 0.66}}, "ground_state": {"method": "r²SCAN+rVV10", "program": "dft", "energy_above_hull_meV_per_atom": 15, "band_gap_eV": 0.75, "magnetic_order": "antiferromagnetic"}, "notes_on_the_results": {"notes": ["The remaining notes are on the crystal's structure and ground state.", "The crystal's relaxation began in space group C2/m with 6 atoms in the primitive cell, and didn't keep that symmetry."]}, "run_times": {"this_property": ["HSE06 single point with band energies (12 atoms, 32 k-points, bands at 5 k-points, spin-polarised): 2.8 min on 16 vCPUs (Intel Xeon).", "PBEsol+U single point (12 atoms, 12 k-points, spin-polarised): 11 s on 4 vCPUs (Intel Xeon).", "PBEsol+U single point (12 atoms, 12 k-points, spin-polarised): 4 s on 16 vCPUs (Intel Xeon).", "PBEsol+U search for the lowest filling of the orbitals (12 atoms, 12 k-points, spin-polarised, light settings): 8 s on 4 vCPUs (Intel Xeon).", "HSE06 single point with band energies (12 atoms, 32 k-points, bands at 5 k-points, spin-polarised): 7.5 min on 16 vCPUs (Intel Xeon).", "Together these used 2.8 vCPU-hours."]}}